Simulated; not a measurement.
{"material": "Ti₃SiC₂ on AlGaN₂(000-1)", "family": "contacts to nitride semiconductors", "design": {"semiconductor": "AlGaN2", "face": "(000-1)", "contact": "Ti3SiC2"}, "name": "Ti₃SiC₂ on AlGaN₂(000-1)", "semiconductor": "AlGaN2", "semiconductor_face": "(000-1)", "contact": "Ti3SiC2", "contact_structure": "MAX phase", "contact_space_group": "P6_3/mmc", "spin": "none, so any magnetic order is left out", "terminating_element": null, "segregated_element": null, "method": "Periodic cells of alternating semiconductor and contact, each with two interfaces and its own orientation of the contact, which takes the strain. The learned potential PET-MAD chose each cell's endings and arrangement. Our DFT code then relaxed all but the semiconductor's middle in r²SCAN (PAW, 480 eV). A barrier joins r²SCAN's Fermi level to the bulk's HSE06 band edges through the electrostatic potential in that middle, with spin–orbit coupling in the valence edge. It is the named face's, and the interface energy is the mean of that face's and the opposite one's. The interface energy is against the bulk semiconductor and the strained contact, whose strain energy is the learned potential's, at the chemical potentials given, which are in the middle of any range that is left free, and against the pure element for any added atoms. That with no reservoir has each cell at the potentials that favour it least, of those that the two crystals allow with the difference between the two mixed elements held as given. A relaxation has settled once its forces are under 0.12 eV/Å and the next step promises under 0.03 eV, or once they are under 0.35 eV/Å and two steps have gained under 0.03 eV.", "check_against_measurements": {"summary": "This method failed its comparison with measurements on such contacts. Against published electron barriers of 13 contacts on GaN and AlN, it was 1.16 eV off (root mean square), though studies of n-type and p-type layers differ by more than that among themselves. Within one study, the difference between two contacts was 1.00 eV off, which is worse than the 0.42 eV of predicting none. AlGaN₂, BN, most compounds and interface energies are unchecked. That comparison came before the search was made to favour stoichiometric faces, and a rerun of most of its cases was still worse than predicting none. The calculated gaps of GaN and AlN are 3.15 and 5.61 eV, against a measured 3.43 (Liu et al., MRS Proceedings) and 6.02 (Physical Review B 82, 075208, 2010). So these values are this method's, and aren't known to be a real contact's.", "properties": {}}, "notes": ["across this face the ordered alloy is a stack of pure planes, and each face is tried with only three of its four endings, so which parent compound's layer the contact meets, and a surplus of up to a plane, needn't be a preference", "on this polar face the barrier is rough, as the potential's slope in the semiconductor's middle is followed in a straight line to the face", "every interface is clean and at 0 K; the search lets the outer 3 to 4 Å of each crystal mix, which for a reactive metal can take up most or all of the contact, as that may be only 11 Å thick", "the search is short and can miss the lowest arrangement, and the barriers have no image lowering or band bending", "the k-mesh is shifted to leave out the zone's centre, so states at a band's very edge aren't sampled; a negative barrier means that the Fermi level lies in the band, and its size is rough", "VASP supplied the band edges' small steps from the k-mesh to the true extrema, and the spin–orbit shift", "the two mixed elements' chemical potentials differ as the energies of formation of AlN and GaN do, or as nearly as the contact allows", "in choosing the cells, any more or less N than a stoichiometric face has was priced at whichever end of the semiconductor's range of chemical potentials favours it least", "AlGaN₂ is an ordered crystal, which stands for the alloy with equal parts", "the search could add or remove outer atoms, so the element that meets the contact needn't be the one that usually ends this face"], "caution": "Some of these results are doubtful; see the notes after them.", "electron_barrier_eV": 1.51, "hole_barrier_eV": 2.68, "hse06_band_gap_eV": 4.18, "interface_energy_J_per_m2": -1.23, "interface_energy_with_no_reservoir_J_per_m2": 1.6, "values_are": "means over the cells", "cells_without_a_result": 0, "barrier_standard_error_eV": 0.27, "barrier_standard_error_is": "from the 0.27 eV by which such a contact's cells usually scatter", "chemical_potentials_against_the_elements_eV": {"Al": -2.6, "Ga": -0.65, "N": -0.65, "Ti": -0.65, "Si": -1.95, "C": -0.97}, "cells": [{"contact_face": "(0001)", "contact_strains_percent": [2.5, 2.5], "area_angstrom2": 25.7, "formula": "C18Al12Ga12N27Si6Ti28", "electron_barrier_eV": 1.51, "hole_barrier_eV": 2.68, "interface_energy_J_per_m2": -1.23, "rough_electron_barrier_at_the_opposite_face_eV": -0.41, "k_mesh": [6, 6, 1], "largest_force_eV_per_angstrom": 0.083, "relaxation_settled": true, "thickest_mixed_layer_angstrom": 0.6, "contact_atoms": 52, "contact_atoms_over_3.6_angstrom_from_the_semiconductors": 39, "structure_from_the_learned_potential": {"lattice_angstrom": [[4.718, 2.724, 0.0], [-4.718, 2.724, 0.0], [-1.584, -0.919, 45.819]], "species": ["Ti", "Ti", "Ti", "C", "C", "C", "Ti", "Ti", "Ti", "N", "N", "N", "Ti", "Ga", "Ga", "N", "N", "N", "Ga", "Al", "Al", "Al", "N", "N", "N", "Ga", "Ga", "Ga", "N", "N", "N", "Al", "Al", "Al", "N", "N", "N", "Ga", "Ga", "Ga", "N", "N", "N", "Al", "Al", "Al", "N", "N", "N", "Ga", "Ga", "Ga", "N", "N", "N", "Al", "Al", "Al", "N", "N", "N", "Ti", "Ti", "Ti", "C", "C", "C", "Ti", "Ti", "Ti", "C", "C", "C", "Ti", "Ti", "Ti", "Si", "Si", "Si", "Ti", "Ti", "Ti", "C", "C", "C", "Ti", "Ti", "Ti", "C", "C", "C", "Ti", "Ti", "Ti", "Si", "Si", "Si", "Ti", "Ti", "Ti", "C", "C", "C"], "cartesian_positions_angstrom": [[0.028, 3.646, -13.592], [3.129, 3.646, -13.592], [-3.14, 3.607, -13.592], [1.58, 4.539, -12.338], [3.153, 1.815, -12.394], [0.006, 1.816, -12.393], [1.58, 2.622, -11.227], [4.636, 2.776, -11.226], [-1.479, 2.774, -11.226], [0.028, 3.643, -9.924], [3.129, 3.642, -9.923], [-3.14, 3.604, -9.923], [1.579, 4.538, -9.352], [1.573, 1.088, -7.925], [-1.415, 0.817, -7.921], [1.575, 2.825, -7.297], [-4.627, 2.672, -7.298], [-1.659, 2.674, -7.3], [-0.152, 3.542, -7.925], [-1.59, 2.713, -5.36], [0.022, -0.012, -5.359], [1.575, 2.746, -5.359], [-3.144, 3.646, -4.844], [-1.559, 0.9, -4.845], [-0.011, 3.624, -4.846], [-3.145, 3.632, -2.846], [-1.573, 0.908, -2.846], [0.0, 3.632, -2.846], [-1.573, 2.724, -2.178], [0.0, 0.0, -2.178], [1.573, 2.724, -2.178], [-1.573, 2.724, -0.286], [0.0, 0.0, -0.286], [1.573, 2.724, -0.286], [-3.145, 3.632, 0.286], [-1.573, 0.908, 0.286], [0.0, 3.632, 0.286], [-3.145, 3.632, 2.252], [-1.573, 0.908, 2.252], [0.0, 3.632, 2.252], [-1.573, 2.724, 2.919], [0.0, 0.0, 2.919], [1.573, 2.724, 2.919], [-1.572, 2.725, 4.804], [0.001, 0.0, 4.804], [1.574, 2.724, 4.804], [-3.146, 3.632, 5.394], [-1.572, 0.908, 5.394], [0.0, 3.632, 5.394], [0.0, 3.633, 7.341], [-1.573, 0.909, 7.341], [1.572, 0.909, 7.341], [-1.573, 2.725, 8.03], [4.718, 2.725, 8.03], [1.573, 2.725, 8.03], [-1.571, 2.726, 9.894], [1.574, 2.726, 9.894], [0.001, 0.002, 9.894], [-1.572, 0.909, 10.503], [0.001, 3.633, 10.503], [1.574, 0.909, 10.503], [3.144, 3.629, 12.506], [-0.002, 3.629, 12.506], [-3.147, 3.629, 12.506], [-0.002, 1.812, 13.473], [-1.574, 4.536, 13.473], [1.571, 4.536, 13.473], [1.569, 2.721, 14.825], [-0.004, 5.445, 14.825], [-1.576, 2.721, 14.825], [-0.002, 3.627, 16.062], [-3.148, 3.627, 16.062], [3.143, 3.627, 16.062], [-1.575, 4.536, 17.153], [-0.002, 1.812, 17.153], [1.571, 4.536, 17.153], [-0.007, 5.439, 19.149], [1.565, 2.717, 19.149], [-1.579, 2.717, 19.149], [3.138, 1.81, 21.144], [-0.007, 1.81, 21.144], [1.566, 4.534, 21.143], [-0.007, 3.624, 22.226], [-3.153, 3.624, 22.226], [3.138, 3.624, 22.226], [-0.007, 5.439, 23.497], [1.564, 2.717, 23.497], [-1.579, 2.716, 23.497], [-1.577, 4.53, 24.772], [-0.008, 1.81, 24.772], [1.562, 4.53, 24.772], [-0.009, 3.623, 25.864], [-3.154, 3.625, 25.846], [3.138, 3.623, 25.846], [-0.002, 5.458, 27.85], [1.589, 2.707, 27.85], [-1.618, 2.692, 27.851], [-0.006, 3.623, 29.831], [-3.151, 3.624, 29.86], [3.14, 3.623, 29.86], [-1.575, 4.527, 30.915], [-0.006, 1.808, 30.915], [1.564, 4.527, 30.915]]}, "structure_relaxed_in_r2scan": {"lattice_angstrom": [[4.718, 2.724, 0.0], [-4.718, 2.724, 0.0], [-1.581, -0.918, 45.793]], "species": ["Ti", "Ti", "Ti", "C", "C", "C", "Ti", "Ti", "Ti", "N", "N", "N", "Ti", "Ga", "Ga", "N", "N", "N", "Ga", "Al", "Al", "Al", "N", "N", "N", "Ga", "Ga", "Ga", "N", "N", "N", "Al", "Al", "Al", "N", "N", "N", "Ga", "Ga", "Ga", "N", "N", "N", "Al", "Al", "Al", "N", "N", "N", "Ga", "Ga", "Ga", "N", "N", "N", "Al", "Al", "Al", "N", "N", "N", "Ti", "Ti", "Ti", "C", "C", "C", "Ti", "Ti", "Ti", "C", "C", "C", "Ti", "Ti", "Ti", "Si", "Si", "Si", "Ti", "Ti", "Ti", "C", "C", "C", "Ti", "Ti", "Ti", "C", "C", "C", "Ti", "Ti", "Ti", "Si", "Si", "Si", "Ti", "Ti", "Ti", "C", "C", "C"], "cartesian_positions_angstrom": [[0.015, 3.637, -13.56], [3.135, 3.636, -13.56], [-3.143, 3.619, -13.559], [1.575, 4.535, -12.314], [3.147, 1.814, -12.353], [0.003, 1.814, -12.353], [1.575, 2.611, -11.22], [4.629, 2.774, -11.218], [-1.479, 2.774, -11.218], [0.014, 3.637, -9.916], [3.136, 3.637, -9.915], [-3.144, 3.622, -9.912], [1.575, 4.539, -9.354], [1.574, 1.107, -7.963], [-1.4, 0.81, -7.962], [1.574, 2.834, -7.284], [-4.622, 2.671, -7.285], [-1.666, 2.671, -7.285], [-0.17, 3.534, -7.962], [-1.59, 2.714, -5.379], [0.019, -0.01, -5.379], [1.573, 2.745, -5.379], [-3.144, 3.645, -4.816], [-1.561, 0.902, -4.817], [-0.01, 3.626, -4.817], [-3.145, 3.632, -2.846], [-1.573, 0.908, -2.846], [0.0, 3.632, -2.846], [-1.573, 2.724, -2.178], [0.0, 0.0, -2.178], [1.573, 2.724, -2.178], [-1.573, 2.724, -0.286], [0.0, 0.0, -0.286], [1.573, 2.724, -0.286], [-3.145, 3.632, 0.286], [-1.573, 0.908, 0.286], [0.0, 3.632, 0.286], [-3.145, 3.632, 2.252], [-1.573, 0.908, 2.252], [0.0, 3.632, 2.252], [-1.573, 2.724, 2.919], [0.0, 0.0, 2.919], [1.573, 2.724, 2.919], [-1.573, 2.724, 4.821], [-0.0, 0.0, 4.821], [1.572, 2.724, 4.821], [-3.146, 3.632, 5.38], [-1.573, 0.908, 5.38], [-0.001, 3.632, 5.38], [-0.001, 3.633, 7.353], [-1.574, 0.909, 7.353], [1.572, 0.909, 7.353], [-1.574, 2.725, 8.0], [4.717, 2.725, 8.0], [1.571, 2.725, 8.0], [-1.575, 2.725, 9.905], [1.571, 2.725, 9.905], [-0.002, 0.001, 9.904], [-1.575, 0.909, 10.461], [-0.002, 3.634, 10.461], [1.571, 0.909, 10.461], [3.142, 3.628, 12.508], [-0.003, 3.627, 12.508], [-3.148, 3.628, 12.508], [-0.004, 1.809, 13.49], [-1.576, 4.534, 13.49], [1.569, 4.534, 13.49], [1.569, 2.72, 14.82], [-0.004, 5.444, 14.82], [-1.576, 2.72, 14.82], [-0.004, 3.63, 16.069], [-3.149, 3.629, 16.068], [3.141, 3.629, 16.068], [-1.577, 4.539, 17.148], [-0.004, 1.813, 17.146], [1.57, 4.538, 17.149], [-0.003, 5.438, 19.153], [1.555, 2.717, 19.152], [-1.566, 2.725, 19.152], [3.14, 1.81, 21.142], [-0.005, 1.808, 21.143], [1.568, 4.533, 21.141], [-0.005, 3.626, 22.229], [-3.15, 3.625, 22.228], [3.14, 3.625, 22.228], [-0.005, 5.443, 23.501], [1.569, 2.716, 23.501], [-1.58, 2.716, 23.502], [-1.582, 4.535, 24.771], [-0.005, 1.804, 24.773], [1.572, 4.535, 24.77], [-0.004, 3.627, 25.844], [-3.15, 3.624, 25.867], [3.139, 3.626, 25.866], [-0.013, 5.404, 27.854], [1.54, 2.73, 27.853], [-1.544, 2.74, 27.853], [-0.005, 3.624, 29.881], [-3.15, 3.623, 29.862], [3.138, 3.624, 29.863], [-1.586, 4.533, 30.928], [-0.006, 1.798, 30.928], [1.574, 4.533, 30.929]]}}], "notes_on_the_results": {"notes": ["in cell 1 the two interfaces together hold much more N than the semiconductor's formula gives, as the search could add and remove atoms; a real contact with less N to draw on could have another barrier", "a negative interface energy may mean that the two crystals gain by reacting, or may come from where a free chemical potential was put in its range. The barrier is that of the arrangements found, and another search could give a different one", "the search could add or remove atoms at the chemical potentials given, as if from a reservoir, and the interface energy includes what that gained; had the two crystals been their only source, with pure elements left over or the alloy's proportions shifted, the same cells would give 1.60 J/m², or less if those elements reacted in turn"]}, "run_times": ["structure search with the learned potential PET-MAD, 2 runs (103 to 249 atoms): 792 to 1,483 s each on 16 vCPUs (AMD EPYC).", "r²SCAN relaxation in our DFT code (103 atoms): 180 s on 16 vCPUs (AMD EPYC).", "r²SCAN single point in our DFT code (103 atoms): 306 s on 16 vCPUs (AMD EPYC)."]}